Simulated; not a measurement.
{"formula": "Ag6SnF12", "space_group": "R-3", "property": "band gap", "method": {"name": "HSE06, without phonons or spin–orbit coupling", "program": "dft", "known_error": "In our tests HSE06 and r²SCAN disagreed on which magnets are half-metals, as on Co₂MnSi and Co₂FeSi, and we have no test of one spin's gap against measurement."}, "notes": ["HSE06 exaggerates a metal's splitting of the spins, and can make a half-metal of one that really has no such gap, or no moments.", "The calculation keeps the crystal's symmetry, so it could miss a gap that needs orbitals or charges to order, or atoms to pair.", "The remaining notes are on the crystal's structure and ground state.", "Without a U, r²SCAN can turn an insulating oxide or halide with moments into a metal.", "r²SCAN can give a metal moments that are too large, or that the real one lacks, and can choose the wrong order."], "structure": {"cell": {"a": 10.101, "c": 9.754}, "sites": [["Ag", "18f", 0.0389, 0.2474, 0.6463], ["Sn", "3a", 0, 0, 0], ["F", "18f", 0.0194, 0.2312, 0.3974], ["F", "18f", 0.0547, 0.1826, 0.8866]], "relaxed_in": "r²SCAN", "starting_structure": "a calculated one from the Open Quantum Materials Database"}, "values": {"band_gap_eV": 0.0, "gap_of_one_spin_eV": 3.38, "sizes_of_the_largest_moments_within_atomic_spheres_μB": {"Ag": 0.22}}, "ground_state": {"method": "r²SCAN", "program": "dft", "energy_above_hull_meV_per_atom": 5, "band_gap_eV": 0.0, "band_gap_with_spin_orbit_eV": 0.0, "magnetic_order": "ferromagnetic"}, "notes_on_the_results": {"notes": ["It is a half-metal in HSE06: the majority spin has a gap of 3.38 eV, with the Fermi level about 1.0 eV above the gap's lower edge.", "In r²SCAN it is a half-metal too.", "The remaining notes are on the crystal's structure and ground state.", "The ground state's Fermi level lies about 0.3 eV below a gap of about 1.3 eV, with 2 holes between them for every 19 atoms."]}, "run_times": {"this_property": ["HSE06 single point with band energies (19 atoms, 54 k-points, bands at 9 k-points, spin-polarised): 7.2 min on 16 vCPUs (AMD EPYC).", "PBEsol+U single point (19 atoms, 3×3×3 k-mesh, spin-polarised): 9 s on 4 vCPUs (AMD EPYC).", "HSE06 single point (19 atoms, 54 k-points, spin-polarised): 2.8 min on 16 vCPUs (AMD EPYC).", "Together these used 2.7 vCPU-hours."]}}